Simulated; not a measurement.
{"series": "A metal's adatom takes a ligand from the terrace and desorbs (the metal and its face: Ti on Ti(0001); the element that it takes: I; the atoms of that element that it already has: 2; its other ligands, which are O atoms: 0)", "what_changes": "the atoms of that element on the cell's terrace", "about": "These values are gathered from the members' own records, and the series may have further members that aren't given here. A pair of members is compared in the methods that have both. The methods disagree on it if two put it in opposite orders, each by more than any stated margin, and it's otherwise too close to tell if one is within that margin. Signs are counted likewise. A percentage is null where the mean size is within the margin. Agreement between methods doesn't show that they're right.", "quantities": [{"quantity": "the barrier to the ligand's uptake, from the lowest earlier minimum, in eV", "methods_and_checks": ["Plane-wave PAW DFT on slabs in the DFT code, with no zero-point terms. A learned potential proposed the structures, r²SCAN+rVV10 converged them, and any other method is a single point on those. This sort of step hasn't been checked against measurements. In a related check of 14 measured bonds of H, O, Cl and I atoms to metals, r²SCAN+rVV10 overbound by a mean 12% (28% in the four with a halogen), where RPBE erred by 5%. The methods' agreement is therefore also counted without them. Each member's path starts from just one arrangement. So a difference of several tenths of an eV, or as much as a barrier itself, may only reflect the side from which the ligand comes, or a missed path."], "members": [{"member": "1", "note": "Its own record lists a doubt. One of its adsorbed product's ligands still sits in a hollow of the terrace. The barrier counts from before a move of 1.6 Å to the path's start, whose own saddle wasn't located. ", "r²SCAN+rVV10": 0.08, "rev-vdW-DF2": 0.12, "RPBE": 0.13}, {"member": "4", "note": "Its own record lists a doubt. One of its adsorbed product's ligands still sits in a hollow of the terrace.", "r²SCAN+rVV10": 0.14, "rev-vdW-DF2": 0.1, "RPBE": 0.08}], "agreement": {"margin": 0.03, "rev-vdW-DF2 against r²SCAN+rVV10": {"on_each_member's_sign": {"agree": 2, "disagree": 0}, "on_each_pair's_order": {"agree": 0, "disagree": 0, "too_close_to_tell": 1}, "mean_difference": 0.0, "mean_absolute_difference_as_percent_of_the_mean_size": 36.4, "mean_absolute_difference_in_changes_between_members_as_percent_of_their_mean_size": 133.3}, "RPBE against r²SCAN+rVV10": {"on_each_member's_sign": {"agree": 2, "disagree": 0}, "on_each_pair's_order": {"agree": 0, "disagree": 1}, "mean_difference": -0.005, "mean_absolute_difference_as_percent_of_the_mean_size": 50.0, "mean_absolute_difference_in_changes_between_members_as_percent_of_their_mean_size": 183.3}}}, {"quantity": "the reaction energy of the ligand's uptake, to the lowest adsorbed product found, in eV", "methods_and_checks": ["Plane-wave PAW DFT on slabs in the DFT code, with no zero-point terms. A learned potential proposed the structures, r²SCAN+rVV10 converged them, and any other method is a single point on those. This sort of step hasn't been checked against measurements. In a related check of 14 measured bonds of H, O, Cl and I atoms to metals, r²SCAN+rVV10 overbound by a mean 12% (28% in the four with a halogen), where RPBE erred by 5%. The methods' agreement is therefore also counted without them."], "members": [{"member": "1", "note": "Its own record lists a doubt. One of its adsorbed product's ligands still sits in a hollow of the terrace.", "r²SCAN+rVV10": 0.08, "rev-vdW-DF2": 0.1, "RPBE": 0.12}, {"member": "4", "note": "Its own record lists a doubt. One of its adsorbed product's ligands still sits in a hollow of the terrace.", "r²SCAN+rVV10": 0.09, "rev-vdW-DF2": 0.02, "RPBE": 0.03}], "agreement": {"margin": 0.03, "rev-vdW-DF2 against r²SCAN+rVV10": {"on_each_member's_sign": {"agree": 1, "disagree": 0, "too_close_to_tell": 1}, "on_each_pair's_order": {"agree": 0, "disagree": 0, "too_close_to_tell": 1}, "mean_difference": -0.025, "mean_absolute_difference_as_percent_of_the_mean_size": 52.9, "mean_absolute_difference_in_changes_between_members_as_percent_of_their_mean_size": null}, "RPBE against r²SCAN+rVV10": {"on_each_member's_sign": {"agree": 1, "disagree": 0, "too_close_to_tell": 1}, "on_each_pair's_order": {"agree": 0, "disagree": 0, "too_close_to_tell": 1}, "mean_difference": -0.01, "mean_absolute_difference_as_percent_of_the_mean_size": 58.8, "mean_absolute_difference_in_changes_between_members_as_percent_of_their_mean_size": null}}}, {"quantity": "the desorption energy of the lowest adsorbed product found, in eV", "methods_and_checks": ["Plane-wave PAW DFT on slabs in the DFT code, with no zero-point terms. A learned potential proposed the structures, r²SCAN+rVV10 converged them, and any other method is a single point on those. This sort of step hasn't been checked against measurements. In a related check of 14 measured bonds of H, O, Cl and I atoms to metals, r²SCAN+rVV10 overbound by a mean 12% (28% in the four with a halogen), where RPBE erred by 5%. The methods' agreement is therefore also counted without them."], "members": [{"member": "1", "note": "Its own record lists a doubt. One of its adsorbed product's ligands still sits in a hollow of the terrace.", "r²SCAN+rVV10": 5.7, "rev-vdW-DF2": 5.85, "RPBE": 4.07}, {"member": "4", "note": "Its own record lists a doubt. One of its adsorbed product's ligands still sits in a hollow of the terrace.", "r²SCAN+rVV10": 5.59, "rev-vdW-DF2": 5.9, "RPBE": 3.59}], "agreement": {"margin": 0.03, "all methods but RPBE": {"on_each_member's_sign": {"agree": 2, "disagree": 0}, "on_each_pair's_order": {"agree": 0, "disagree": 1}}, "all methods": {"on_each_member's_sign": {"agree": 2, "disagree": 0}, "on_each_pair's_order": {"agree": 0, "disagree": 1}}, "rev-vdW-DF2 against r²SCAN+rVV10": {"on_each_member's_sign": {"agree": 2, "disagree": 0}, "on_each_pair's_order": {"agree": 0, "disagree": 1}, "mean_difference": 0.23, "mean_absolute_difference_as_percent_of_the_mean_size": 4.1, "mean_absolute_difference_in_changes_between_members_as_percent_of_their_mean_size": 145.5}, "RPBE against r²SCAN+rVV10": {"on_each_member's_sign": {"agree": 2, "disagree": 0}, "on_each_pair's_order": {"agree": 1, "disagree": 0}, "mean_difference": -1.81, "mean_absolute_difference_as_percent_of_the_mean_size": 32.2, "mean_absolute_difference_in_changes_between_members_as_percent_of_their_mean_size": 336.4}}}, {"quantity": "the reaction energy, to the product in the gas, in eV", "methods_and_checks": ["Plane-wave PAW DFT on slabs in the DFT code, with no zero-point terms. A learned potential proposed the structures, r²SCAN+rVV10 converged them, and any other method is a single point on those. This sort of step hasn't been checked against measurements. In a related check of 14 measured bonds of H, O, Cl and I atoms to metals, r²SCAN+rVV10 overbound by a mean 12% (28% in the four with a halogen), where RPBE erred by 5%. The methods' agreement is therefore also counted without them."], "members": [{"member": "1", "note": "Its own record lists a doubt. One of its adsorbed product's ligands still sits in a hollow of the terrace.", "r²SCAN+rVV10": 5.78, "rev-vdW-DF2": 5.95, "RPBE": 4.19}, {"member": "4", "note": "Its own record lists a doubt. One of its adsorbed product's ligands still sits in a hollow of the terrace.", "r²SCAN+rVV10": 5.68, "rev-vdW-DF2": 5.91, "RPBE": 3.63}], "agreement": {"margin": 0.03, "all methods but RPBE": {"on_each_member's_sign": {"agree": 2, "disagree": 0}, "on_each_pair's_order": {"agree": 1, "disagree": 0}}, "all methods": {"on_each_member's_sign": {"agree": 2, "disagree": 0}, "on_each_pair's_order": {"agree": 1, "disagree": 0}}, "rev-vdW-DF2 against r²SCAN+rVV10": {"on_each_member's_sign": {"agree": 2, "disagree": 0}, "on_each_pair's_order": {"agree": 1, "disagree": 0}, "mean_difference": 0.2, "mean_absolute_difference_as_percent_of_the_mean_size": 3.5, "mean_absolute_difference_in_changes_between_members_as_percent_of_their_mean_size": 60.0}, "RPBE against r²SCAN+rVV10": {"on_each_member's_sign": {"agree": 2, "disagree": 0}, "on_each_pair's_order": {"agree": 1, "disagree": 0}, "mean_difference": -1.82, "mean_absolute_difference_as_percent_of_the_mean_size": 31.8, "mean_absolute_difference_in_changes_between_members_as_percent_of_their_mean_size": 460.0}}}]}